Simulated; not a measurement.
{"formula": "US2O9", "space_group": "P-1", "property": "electric field gradients and quadrupole couplings", "method": {"name": "r²SCAN", "program": "dft", "known_error": "In our tests on 74 crystals, 83 quadrupole couplings of various elements lay typically 10% from the measured ones, and within 25% four times in five, though small ones can be far off."}, "notes": ["The gradients are for atoms at rest. Vzz is the tensor's principal value of largest size. A coupling is the size of eQVzz/h, for the isotope's tabulated quadrupole moment Q (Stone, IAEA, INDC(NDS)-0833, 2021). A site's number counts its element's sites in the structure's order. The gradients are calculated with harder PAW data than usual, which can change the gradients at elements other than U by about a tenth.", "Spin–orbit coupling is left out, which can move the gradients at and beside U. In our tests it moved some heavy elements' by next to nothing, and Bi's in Bi₂Se₃ by over half.", "The remaining notes are on the crystal's structure and ground state.", "Where empty 5f levels set the gap, that in r²SCAN can be far narrower than a hybrid functional's, and we haven't tested it against measurement.", "With spin–orbit coupling a gap in r²SCAN is usually too narrow, so it needn't be nearer the real one than the gap without."], "values": {"sites": {"U": {"Vzz_1e21_V_per_m2": 91.2, "asymmetry": 0.11, "Vzz_axis": "towards a neighbouring O"}, "S1": {"Vzz_1e21_V_per_m2": 6.52, "asymmetry": 0.12, "isotope": "33S", "quadrupole_coupling_size_MHz": 10.9, "highest_NQR_line_MHz": 5.49}, "S2": {"Vzz_1e21_V_per_m2": 9.2, "asymmetry": 0.52, "isotope": "33S", "quadrupole_coupling_size_MHz": 15.4, "highest_NQR_line_MHz": 8.05}, "O1": {"Vzz_1e21_V_per_m2": 13.8, "asymmetry": 0.12, "isotope": "17O", "quadrupole_coupling_size_MHz": 8.52, "highest_NQR_line_MHz": 2.55}, "O2": {"Vzz_1e21_V_per_m2": -0.34, "asymmetry": 0.63, "isotope": "17O", "quadrupole_coupling_size_MHz": 0.209, "highest_NQR_line_MHz": 0.059}, "O3": {"Vzz_1e21_V_per_m2": 13.7, "asymmetry": 0.06, "isotope": "17O", "quadrupole_coupling_size_MHz": 8.47, "highest_NQR_line_MHz": 2.54}, "O4": {"Vzz_1e21_V_per_m2": 13.7, "asymmetry": 0.14, "isotope": "17O", "quadrupole_coupling_size_MHz": 8.46, "highest_NQR_line_MHz": 2.53}, "O5": {"Vzz_1e21_V_per_m2": 17.1, "asymmetry": 0.74, "isotope": "17O", "quadrupole_coupling_size_MHz": 10.6, "highest_NQR_line_MHz": 2.93}, "O6": {"Vzz_1e21_V_per_m2": 13.7, "asymmetry": 0.17, "isotope": "17O", "quadrupole_coupling_size_MHz": 8.47, "highest_NQR_line_MHz": 2.52}, "O7": {"Vzz_1e21_V_per_m2": 11.7, "asymmetry": 0.27, "isotope": "17O", "quadrupole_coupling_size_MHz": 7.27, "highest_NQR_line_MHz": 2.15}, "O8": {"Vzz_1e21_V_per_m2": 13.7, "asymmetry": 0.17, "isotope": "17O", "quadrupole_coupling_size_MHz": 8.5, "highest_NQR_line_MHz": 2.54}, "O9": {"Vzz_1e21_V_per_m2": -0.36, "asymmetry": 0.36, "isotope": "17O", "quadrupole_coupling_size_MHz": 0.223, "highest_NQR_line_MHz": 0.065}}}, "structure": {"cell": {"a": 6.549, "b": 6.877, "c": 8.052, "alpha": 87.43, "beta": 78.79, "gamma": 75.14}, "sites": [["U", "2i", 0.2051, 0.1984, 0.2524], ["S", "2i", 0.0179, 0.7491, 0.1499], ["S", "2i", 0.3928, 0.259, 0.6448], ["O", "2i", 0.0208, 0.2873, 0.0157], ["O", "2i", 0.0312, 0.7942, 0.5998], ["O", "2i", 0.0992, 0.5651, 0.2374], ["O", "2i", 0.1429, 0.8951, 0.1457], ["O", "2i", 0.2083, 0.1381, 0.7381], ["O", "2i", 0.3323, 0.3173, 0.4812], ["O", "2i", 0.3826, 0.4198, 0.7528], ["O", "2i", 0.4157, 0.908, 0.3739], ["O", "2i", 0.4416, 0.1927, 0.1057]], "relaxed_in": "r²SCAN", "starting_structure": "a calculated one from the Materials Project"}, "ground_state": {"method": "r²SCAN", "program": "dft", "energy_above_hull_meV_per_atom": 0, "magnetic_order": "none"}, "run_times": {"this_property": ["r²SCAN single point with electric field gradients (24 atoms, 120 k-points, 800 eV cutoff): 64 s on 16 vCPUs (AMD EPYC)."]}}